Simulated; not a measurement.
{"formula": "Ca2YZn6", "space_group": "P6/mmm", "property": "orbital make-up of the electronic states", "method": {"name": "r²SCAN, with Löwdin's projections of the states", "program": "our DFT code", "known_error": "In our tests on 61 crystals, our DFT code and VASP agreed within 0.05 eV on a centre and 1 point on a share nine times in ten, but another choice of orbitals often changes a share by 10 to 60% of itself, and typically moves a centre by 0.1 eV, or by 0.3 for an early metal's d and 0.7 for a metal's p."}, "notes": ["Our DFT code projects the states on free atoms' orbitals, made orthogonal by Löwdin's method, and our own script averages over energy, so counts and shares are approximate.", "A shell's centre is the mean energy of the middle 80% of its filled states, over all its element's atoms, and its marks are the means around their 10% and 90% points. Its count includes its share of the bonds, so a formally empty shell has one too.", "In our tests against measurement (in arXiv:1505.05245 and arXiv:2007.11150), r²SCAN put the d states of Zn and Cd 1.6 to 3.2 eV too high.", "Energies are from the Fermi level, and states are counted down to −17 eV. A shell may have gaps between its marks, so its centre is a mean and needn't be a level. Weight in a distant band can pull a mark far out, and the centre too.", "Densities of states are of both spins, and are converged to about 5%, except beside narrow peaks and in dips. Those at the Fermi level are averaged over about 0.1 eV, so beside a steep edge they take in its tail.", "The empty d shell of Ca is projected on for the shares, and not for the counts.", "The d shells of Ca and Y are wide enough to take in part of the neighbours' states, so their weight in the filled states and at the Fermi level can be too high."], "caution": "Some of these results are doubtful; see the notes after them.", "values": {"filled_shells": {"Y 4d": {"electrons_per_atom": 2.6, "centre_eV": -1.91, "lower_mark_eV": -5.5, "upper_mark_eV": -0.2}, "Zn 3d": {"electrons_per_atom": 10.0, "centre_eV": -7.29, "lower_mark_eV": -7.7, "upper_mark_eV": -6.9}}, "states_at_the_fermi_level_per_eV_per_atom": 0.72, "mean_states_per_eV_per_atom_in_ranges_from_the_fermi_level": {"−1.5 to 0 eV": 0.5, "−0.3 to 0 eV": 0.66, "0 to 0.3 eV": 0.66, "0 to 1.5 eV": 0.49}, "shares_at_the_fermi_level_percent": {"Ca 3d": 25, "Y 4d": 23, "Zn 3d": 1, "the rest": 51}, "states_at_the_fermi_level_per_eV_per_atom_of_its_element": {"Ca 3d": 0.82, "Y 4d": 1.48, "Zn 3d": 0.009}}, "structure": {"cell": {"a": 7.666, "c": 3.686}, "sites": [["Ca", "2c", "1/3", "2/3", 0], ["Y", "1a", 0, 0, 0], ["Zn", "6k", 0.3328, 0, 0.5]], "relaxed_in": "r²SCAN", "starting_structure": "a calculated one from the Alexandria database"}, "ground_state": {"method": "r²SCAN", "program": "our DFT code", "energy_above_hull_meV_per_atom": 35, "magnetic_order": "none"}, "notes_on_the_results": {"notes": ["Within 1.5 eV of the Fermi level the density of states, per eV and atom and averaged over about 0.1 eV, is highest (0.72) at the Fermi level. Within 1.5 eV of the Fermi level it is lowest (0.28) at −1.45 eV.", "The rest of the states lies in shells that aren't named, such as most elements' outer s, or in no orbital, as between the atoms. At the Fermi level it is so large that the named shells are a poor description. Most metals' empty p shells aren't projected on, so their neighbours' counts and shares take in part of that weight."]}, "run_times": {"this_property": ["Our DFT code, r²SCAN single point with density of states, 2 runs (9 atoms, 360 k-points, 1,800-point k-mesh for the density of states): 11 to 15 s each on 16 vCPUs (AMD EPYC).", "Of these, the runs added for the analysis of the shells (methods run: r²SCAN) used 2.9 vCPU-minutes.", "Of these, the runs added for the analysis of the Fermi level (methods run: r²SCAN) used 4.0 vCPU-minutes.", "A calculation may also rest on runs that weren't added for it."]}}